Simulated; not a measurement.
{"formula": "Ca10Al6Si13N30", "space_group": "P1", "property": "refractive index and optical absorption", "method": {"name": "r²SCAN by independent particles, moved to HSE06's gap, without excitons, local fields, phonons or spin–orbit coupling", "program": "dft", "known_error": "In our tests on 54 crystals with direct gaps over 1.2 eV, it missed the refractive index measured below the gap by 3% on average, while Abbe numbers were about a quarter too high, and absorption near the edge was often only half the measured."}, "notes": ["The onsets share the error of HSE06's gap. In our tests on 150 semiconductors to which it gave 1 to 4 eV, HSE06 missed the measured gap by 0.3 eV on average, and was up to about 1 eV too narrow in ionic ones.", "The remaining notes are on the crystal's structure and ground state.", "The gap in r²SCAN is typically 20 to 30% too narrow, by our tests."], "structure": {"cell": {"a": 5.025, "b": 5.619, "c": 24.46, "alpha": 84.85, "beta": 89.87, "gamma": 90.02}, "sites": [["Ca", "1a", 0, 0, 0], ["Ca", "1a", 0.0052, 0.1808, 0.6017], ["Ca", "1a", 0.0013, 0.7305, 0.3729], ["Ca", "1a", 0.4627, 0.0035, 0.2176], ["Ca", "1a", 0.504, 0.2263, 0.8038], ["Ca", "1a", 0.5022, 0.6344, 0.0114], ["Ca", "1a", 0.5102, 0.8162, 0.6018], ["Ca", "1a", 0.4942, 0.3952, 0.3962], ["Ca", "1a", 0.9844, 0.4304, 0.2159], ["Ca", "1a", 1.0006, 0.6101, 0.8048], ["Al", "1a", 0.0319, 0.0472, 0.8743], ["Al", "1a", 0.5303, 0.7881, 0.7336], ["Al", "1a", 0.5253, 0.1208, 0.076], ["Al", "1a", 0.5331, 0.3172, 0.6716], ["Al", "1a", 0.5332, 0.7241, 0.8772], ["Al", "1a", 0.528, 0.8916, 0.4711], ["Si", "1a", 0.0191, 0.9275, 0.1348], ["Si", "1a", 0.0296, 0.5126, 0.9386], ["Si", "1a", 0.0273, 0.4359, 0.077], ["Si", "1a", 0.04, 0.1071, 0.7321], ["Si", "1a", 0.0415, 0.6285, 0.6716], ["Si", "1a", 0.0331, 0.6798, 0.5321], ["Si", "1a", 0.0338, 0.2016, 0.4719], ["Si", "1a", 0.4908, 0.9509, 0.3344], ["Si", "1a", 0.497, 0.4998, 0.2795], ["Si", "1a", 0.5169, 0.5961, 0.1392], ["Si", "1a", 0.5252, 0.2023, 0.9362], ["Si", "1a", 0.528, 0.3683, 0.5325], ["Si", "1a", 0.9773, 0.2507, 0.3345], ["N", "1a", -0.007, 0.303, 0.4057], ["N", "1a", 0.3151, 0.2385, 0.3122], ["N", "1a", 0.3433, 0.7444, 0.2981], ["N", "1a", 0.3644, 0.8722, 0.12], ["N", "1a", 0.3765, 0.6049, 0.6832], ["N", "1a", 0.3754, 0.0878, 0.7185], ["N", "1a", 0.3708, 0.4848, 0.9257], ["N", "1a", 0.3667, 0.4082, 0.0943], ["N", "1a", 0.3753, 0.6486, 0.5207], ["N", "1a", 0.3731, 0.1828, 0.4897], ["N", "1a", 0.3938, 0.0238, 0.8896], ["N", "1a", 0.4548, 0.8381, 0.4021], ["N", "1a", 0.4871, 0.0718, 0.002], ["N", "1a", 0.4887, 0.4892, 0.2071], ["N", "1a", 0.5034, 0.6554, 0.8049], ["N", "1a", 0.5083, 0.2462, 0.599], ["N", "1a", 0.8064, 0.014, 0.3204], ["N", "1a", 0.8089, 0.489, 0.3058], ["N", "1a", 0.8673, 0.2545, 0.9208], ["N", "1a", 0.8608, 0.636, 0.1182], ["N", "1a", 0.8759, 0.4093, 0.5156], ["N", "1a", 0.8965, 0.836, 0.7127], ["N", "1a", 0.8995, 0.3442, 0.6884], ["N", "1a", 0.8962, 0.7449, 0.8968], ["N", "1a", 0.8984, 0.1472, 0.0831], ["N", "1a", 0.8908, 0.922, 0.4938], ["N", "1a", 0.9626, 0.0135, 0.1959], ["N", "1a", 0.9865, 0.1507, 0.8001], ["N", "1a", 0.9894, 0.724, 0.6018], ["N", "1a", 0.9958, 0.5585, 0.0083]], "relaxed_in": "r²SCAN", "starting_structure": "a calculated one from the Materials Project"}, "values": {"refractive_index_at_long_wavelengths": 2.06, "electronic_permittivity": 4.22, "refractive_index_at_589_nm": 2.1, "refractive_index_at_589_nm_by_polarisation": {"at 35° from a": 2.09, "at 35° from b": 2.09, "perpendicular to the ab plane": 2.12}, "birefringence_at_long_wavelengths": 0.028, "birefringence_at_589_nm": 0.034, "abbe_number": 34, "onset_of_direct_absorption_at_1_per_μm_eV": 4.37, "onset_above_band_gap_eV": 1.31, "onset_of_direct_absorption_at_10_per_μm_eV": 5.48, "direct_absorption_at_589_nm_per_μm": 0, "efficiency_of_an_ideal_solar_cell_0.5_μm_thick_by_direct_absorption_percent": 0.2}, "ground_state": {"method": "r²SCAN", "program": "dft", "energy_above_hull_meV_per_atom": 63, "magnetic_order": "none"}, "notes_on_the_results": {"notes": ["Every transition is moved up by 0.87 eV, which makes the least direct gap 3.07 eV, as in HSE06. That is also its band gap, to within 0.02 eV.", "The transition across r²SCAN's least direct gap, at Γ, is forbidden or nearly so: its Kane energy 2|p|²/m is under 0.01 eV. The first transition at that point whose mean Kane energy is 1 eV or more lies 2.62 eV higher.", "Direct absorption that is under 1 per μm, but can still matter in a thick piece, begins at the least direct gap of 3.07 eV.", "Some polarisation reaches 1 per μm at 4.29 eV, and at 4.62 eV all of them do, a spread of 0.33 eV. The first polarisation lies at 7° from c and the last at 24° from a, 85° apart. In between, the strongest absorption falls back to 1.7 per μm, at 4.47 eV.", "Up to 10 eV, the mean ε₂, smoothed by 0.1 eV, has a peak of 5.6 at 8.2 eV.", "Sunlight (AM1.5G) offers 1.6 mA/cm² above the band gap of 3.06 eV, of which a film 500 nm thick on a mirror, with no reflection at its front, absorbs 0.1. With only the radiative loss of a perfect absorber with that gap, a film's efficiency would be 0.2%."]}, "run_times": {"this_property": ["HSE06 single point with band energies (59 atoms, 18 k-points, bands at 7 k-points): 88 s on 32 vCPUs (AMD EPYC).", "r²SCAN single point with independent-particle optics (59 atoms, 24 k-points, 12-point k-mesh for the optics, 367 bands, k·p interpolation between the k-points): 2.0 min on 16 vCPUs (AMD EPYC).", "r²SCAN single point with independent-particle optics (59 atoms, 24 k-points, 1 k-point for the optics, 129 empty bands): 51 s on 16 vCPUs (AMD EPYC).", "Together these used 92 vCPU-minutes."]}}